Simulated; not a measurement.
{"material": "Ti on c-BN(110)", "family": "contacts to nitride semiconductors", "design": {"semiconductor": "c-BN", "face": "(110)", "contact": "Ti"}, "name": "Ti on c-BN(110)", "semiconductor": "c-BN", "semiconductor_face": "(110)", "contact": "Ti", "contact_structure": "hcp", "contact_space_group": "P6_3/mmc", "spin": "none, so any magnetic order is left out", "terminating_element": null, "segregated_element": null, "method": "Periodic cells of alternating semiconductor and contact, each with two interfaces and its own orientation of the contact, which takes the strain. The learned potential PET-MAD chose each cell's endings and arrangement. Our DFT code then relaxed all but the semiconductor's middle in r²SCAN (PAW, 480 eV). A barrier joins r²SCAN's Fermi level to the bulk's HSE06 band edges through the electrostatic potential in that middle, with spin–orbit coupling in the valence edge. It and the interface energy are means of the cell's two interfaces. The interface energy is against the bulk semiconductor and the strained contact, whose strain energy is the learned potential's, at the chemical potentials given, which are in the middle of any range that is left free, and against the pure element for any added atoms. That with no reservoir has each cell at the potentials that favour it least, of those that the two crystals allow. A relaxation has settled once its forces are under 0.12 eV/Å and the next step promises under 0.03 eV, or once they are under 0.35 eV/Å and two steps have gained under 0.03 eV.", "check_against_measurements": {"summary": "This method failed its comparison with measurements on such contacts. Against published electron barriers of 13 contacts on GaN and AlN, it was 1.16 eV off (root mean square), though studies of n-type and p-type layers differ by more than that among themselves. Within one study, the difference between two contacts was 1.00 eV off, which is worse than the 0.42 eV of predicting none. AlGaN₂, BN, most compounds and interface energies are unchecked. That comparison came before the search was made to favour stoichiometric faces, and a rerun of most of its cases was still worse than predicting none. The calculated gaps of GaN and AlN are 3.15 and 5.61 eV, against a measured 3.43 (Liu et al., MRS Proceedings) and 6.02 (Physical Review B 82, 075208, 2010). So these values are this method's, and aren't known to be a real contact's.", "properties": {}}, "notes": ["with one cell, the barrier is that of the arrangement found, and another search could give a different one", "every interface is clean and at 0 K; the search lets the outer 3 to 4 Å of each crystal mix, which for a reactive metal can take up most or all of the contact, as that may be only 11 Å thick", "the search is short and can miss the lowest arrangement, and the barriers have no image lowering or band bending", "the k-mesh is shifted to leave out the zone's centre, so states at a band's very edge aren't sampled; a negative barrier means that the Fermi level lies in the band, and its size is rough", "VASP supplied the band edges' small steps from the k-mesh to the true extrema, and the spin–orbit shift", "in choosing the cells, any more or less N than a stoichiometric face has was priced at whichever end of the semiconductor's range of chemical potentials favours it least"], "electron_barrier_eV": 3.36, "hole_barrier_eV": 2.42, "hse06_band_gap_eV": 5.78, "interface_energy_J_per_m2": 1.38, "interface_energy_with_no_reservoir_J_per_m2": 1.67, "values_are": "means over the cells", "cells_without_a_result": 0, "barrier_standard_error_eV": 0.27, "barrier_standard_error_is": "from the 0.27 eV by which such a contact's cells usually scatter", "chemical_potentials_against_the_elements_eV": {"B": -1.32, "N": -1.32, "Ti": 0.0}, "cells": [{"contact_face": "(0001)", "contact_strains_percent": [0.5, -1.5], "area_angstrom2": 36.9, "formula": "B56N57Ti30", "electron_barrier_eV": 3.36, "hole_barrier_eV": 2.42, "interface_energy_J_per_m2": 1.38, "k_mesh": [6, 4, 1], "largest_force_eV_per_angstrom": 0.308, "relaxation_settled": true, "thickest_mixed_layer_angstrom": 1.3, "contact_atoms": 30, "contact_atoms_over_3.6_angstrom_from_the_semiconductors": 15, "structure_from_the_learned_potential": {"lattice_angstrom": [[-5.11, 0.0, 0.0], [-2.555, -7.227, 0.0], [0.952, 1.651, 32.174]], "species": ["Ti", "Ti", "Ti", "Ti", "Ti", "N", "Ti", "Ti", "Ti", "Ti", "Ti", "N", "N", "B", "B", "N", "B", "B", "N", "B", "B", "B", "N", "N", "N", "N", "B", "N", "N", "B", "B", "B", "N", "B", "N", "N", "N", "N", "N", "B", "B", "B", "B", "N", "N", "N", "N", "B", "B", "B", "B", "N", "N", "N", "N", "B", "B", "B", "B", "N", "N", "N", "N", "B", "B", "B", "B", "N", "N", "N", "N", "B", "B", "B", "B", "N", "N", "N", "N", "B", "B", "B", "B", "N", "N", "N", "B", "N", "B", "B", "B", "B", "N", "N", "N", "N", "B", "B", "B", "N", "B", "B", "B", "B", "N", "N", "N", "B", "N", "N", "B", "B", "N", "N", "B", "N", "B", "B", "B", "B", "N", "N", "N", "Ti", "Ti", "Ti", "Ti", "Ti", "Ti", "Ti", "Ti", "Ti", "Ti", "Ti", "Ti", "Ti", "Ti", "Ti", "Ti", "Ti", "Ti", "Ti", "Ti"], "cartesian_positions_angstrom": [[-4.043, -2.525, -11.329], [-1.549, -1.098, -11.251], [-6.654, -6.902, -11.269], [-4.126, -5.42, -11.287], [-1.552, -3.947, -11.26], [-5.812, -5.414, -10.102], [-2.457, -5.458, -8.948], [-5.069, -1.261, -8.933], [-2.54, -2.533, -8.838], [-5.043, -6.81, -8.81], [-5.088, -3.995, -8.79], [-2.558, -0.965, -7.067], [-2.554, -4.508, -7.044], [-3.848, -5.348, -6.993], [-6.368, -5.35, -6.965], [-5.108, -0.931, -6.966], [-1.252, -1.774, -6.956], [-3.853, -1.772, -6.947], [-5.113, -4.51, -6.896], [-2.556, -7.222, -5.755], [-5.11, -7.232, -5.756], [-2.554, -3.607, -5.755], [-3.836, -6.347, -5.771], [-6.386, -6.349, -5.764], [-3.831, -2.722, -5.731], [-1.277, -2.724, -5.735], [-5.106, -3.597, -5.693], [-2.555, -4.521, -4.484], [-2.554, -0.896, -4.482], [-3.834, -5.423, -4.466], [-6.384, -5.423, -4.461], [-3.83, -1.797, -4.454], [-5.108, -0.892, -4.464], [-1.275, -1.798, -4.457], [-5.109, -4.513, -4.45], [-6.387, -6.323, -3.194], [-3.832, -6.323, -3.194], [-3.832, -2.71, -3.194], [-1.278, -2.71, -3.194], [-5.11, -3.613, -3.194], [-2.555, -3.613, -3.194], [-2.555, 0.0, -3.194], [0.0, 0.0, -3.194], [-5.11, -4.517, -1.916], [-2.555, -4.517, -1.916], [-2.555, -0.903, -1.916], [-5.11, -0.903, -1.916], [-3.832, -1.807, -1.916], [-1.278, -1.807, -1.916], [-3.832, -5.42, -1.916], [-6.387, -5.42, -1.916], [-3.832, -2.71, -0.639], [-1.278, -2.71, -0.639], [-3.832, -6.323, -0.639], [-6.387, -6.323, -0.639], [-2.555, 0.0, -0.639], [0.0, 0.0, -0.639], [-2.555, -3.613, -0.639], [-5.11, -3.613, -0.639], [-2.555, -0.903, 0.639], [-5.11, -0.903, 0.639], [-2.555, -4.517, 0.639], [-5.11, -4.517, 0.639], [-3.832, -5.42, 0.639], [-6.387, -5.42, 0.639], [-1.278, -1.807, 0.639], [-3.832, -1.807, 0.639], [-3.832, -6.323, 1.916], [-6.387, -6.323, 1.916], [-1.278, -2.71, 1.916], [-3.832, -2.71, 1.916], [-2.555, -3.613, 1.916], [-5.11, -3.613, 1.916], [0.0, 0.0, 1.916], [-2.555, 0.0, 1.916], [-2.555, -4.517, 3.194], [-5.11, -4.517, 3.194], [-5.11, -0.903, 3.194], [-2.555, -0.903, 3.194], [-1.278, -1.807, 3.194], [-3.832, -1.807, 3.194], [-6.387, -5.42, 3.194], [-3.832, -5.42, 3.194], [-3.831, -2.706, 4.461], [-6.385, -6.322, 4.471], [-3.834, -6.32, 4.472], [-2.555, -7.227, 4.463], [-1.277, -2.706, 4.47], [-5.108, -3.614, 4.468], [-5.107, -7.229, 4.459], [-2.552, -3.616, 4.464], [-3.828, -1.804, 5.723], [-5.108, -0.904, 5.742], [-2.547, -0.903, 5.741], [-5.112, -4.519, 5.751], [-2.554, -4.522, 5.747], [-6.385, -5.417, 5.741], [-1.271, -1.807, 5.74], [-3.833, -5.413, 5.742], [-3.833, -2.713, 6.989], [-2.555, -7.226, 7.0], [-5.111, -7.224, 7.003], [-2.556, -3.624, 7.01], [-5.105, -3.624, 7.014], [-6.39, -6.323, 7.02], [-3.832, -6.321, 7.032], [-1.275, -2.723, 7.034], [-3.831, -1.785, 8.232], [-5.109, -0.914, 8.272], [-2.552, -0.91, 8.28], [-1.274, -1.804, 8.308], [-3.831, -5.426, 8.317], [-5.106, -4.537, 8.323], [-2.558, -4.534, 8.325], [-6.386, -5.411, 8.315], [-3.836, -2.685, 9.43], [-7.649, -7.199, 9.499], [-5.129, -7.196, 9.512], [-5.088, -3.532, 9.535], [-2.58, -3.526, 9.541], [-6.389, -6.358, 9.53], [-1.274, -2.69, 9.615], [-3.831, -6.392, 9.633], [-3.836, -2.328, 11.335], [-1.291, -0.851, 11.339], [-3.857, -5.103, 11.381], [-6.425, -6.804, 11.501], [-6.401, -3.758, 11.532], [-4.702, -6.624, 13.696], [-2.255, -2.25, 13.73], [-2.226, -5.237, 13.78], [-4.831, -0.961, 13.798], [-4.718, -3.787, 13.803], [-1.334, -0.872, 16.124], [-6.422, -6.676, 16.109], [-3.887, -5.232, 16.133], [-1.34, -3.759, 16.112], [-3.883, -2.336, 16.132], [-4.786, -0.893, 18.535], [-4.778, -6.673, 18.506], [-2.207, -5.228, 18.512], [-4.765, -3.782, 18.446], [-2.211, -2.35, 18.499]]}, "structure_relaxed_in_r2scan": {"lattice_angstrom": [[-5.11, 0.0, 0.0], [-2.555, -7.227, 0.0], [1.007, 1.591, 32.056]], "species": ["Ti", "Ti", "Ti", "Ti", "Ti", "N", "Ti", "Ti", "Ti", "Ti", "Ti", "N", "N", "B", "B", "N", "B", "B", "N", "B", "B", "B", "N", "N", "N", "N", "B", "N", "N", "B", "B", "B", "N", "B", "N", "N", "N", "N", "N", "B", "B", "B", "B", "N", "N", "N", "N", "B", "B", "B", "B", "N", "N", "N", "N", "B", "B", "B", "B", "N", "N", "N", "N", "B", "B", "B", "B", "N", "N", "N", "N", "B", "B", "B", "B", "N", "N", "N", "N", "B", "B", "B", "B", "N", "N", "N", "B", "N", "B", "B", "B", "B", "N", "N", "N", "N", "B", "B", "B", "N", "B", "B", "B", "B", "N", "N", "N", "B", "N", "N", "B", "B", "N", "N", "B", "N", "B", "B", "B", "B", "N", "N", "N", "Ti", "Ti", "Ti", "Ti", "Ti", "Ti", "Ti", "Ti", "Ti", "Ti", "Ti", "Ti", "Ti", "Ti", "Ti", "Ti", "Ti", "Ti", "Ti", "Ti"], "cartesian_positions_angstrom": [[-4.022, -2.437, -11.282], [-1.527, -1.085, -11.193], [-6.678, -6.834, -11.246], [-4.145, -5.402, -11.33], [-1.592, -3.885, -11.231], [-5.78, -5.333, -10.107], [-2.429, -5.382, -8.98], [-5.106, -1.084, -8.906], [-2.533, -2.465, -8.817], [-5.108, -6.806, -8.852], [-5.099, -3.914, -8.814], [-2.564, -0.98, -7.091], [-2.556, -4.525, -7.063], [-3.856, -5.358, -7.007], [-6.351, -5.362, -6.978], [-5.115, -0.925, -6.941], [-1.251, -1.783, -6.953], [-3.867, -1.781, -6.95], [-5.105, -4.505, -6.909], [-2.558, -7.213, -5.752], [-5.109, -7.24, -5.773], [-2.555, -3.617, -5.769], [-3.84, -6.337, -5.771], [-6.381, -6.342, -5.759], [-3.829, -2.724, -5.731], [-1.281, -2.728, -5.73], [-5.107, -3.599, -5.712], [-2.556, -4.527, -4.481], [-2.553, -0.905, -4.475], [-3.836, -5.423, -4.474], [-6.385, -5.422, -4.47], [-3.83, -1.801, -4.465], [-5.109, -0.901, -4.456], [-1.277, -1.802, -4.467], [-5.11, -4.522, -4.447], [-6.387, -6.323, -3.194], [-3.832, -6.323, -3.194], [-3.832, -2.71, -3.194], [-1.278, -2.71, -3.194], [-5.11, -3.613, -3.194], [-2.555, -3.613, -3.194], [-2.555, 0.0, -3.194], [0.0, 0.0, -3.194], [-5.11, -4.517, -1.916], [-2.555, -4.517, -1.916], [-2.555, -0.903, -1.916], [-5.11, -0.903, -1.916], [-3.832, -1.807, -1.916], [-1.278, -1.807, -1.916], [-3.832, -5.42, -1.916], [-6.387, -5.42, -1.916], [-3.832, -2.71, -0.639], [-1.278, -2.71, -0.639], [-3.832, -6.323, -0.639], [-6.387, -6.323, -0.639], [-2.555, 0.0, -0.639], [0.0, 0.0, -0.639], [-2.555, -3.613, -0.639], [-5.11, -3.613, -0.639], [-2.555, -0.903, 0.639], [-5.11, -0.903, 0.639], [-2.555, -4.517, 0.639], [-5.11, -4.517, 0.639], [-3.832, -5.42, 0.639], [-6.387, -5.42, 0.639], [-1.278, -1.807, 0.639], [-3.832, -1.807, 0.639], [-3.832, -6.323, 1.916], [-6.387, -6.323, 1.916], [-1.278, -2.71, 1.916], [-3.832, -2.71, 1.916], [-2.555, -3.613, 1.916], [-5.11, -3.613, 1.916], [0.0, 0.0, 1.916], [-2.555, 0.0, 1.916], [-2.555, -4.517, 3.194], [-5.11, -4.517, 3.194], [-5.11, -0.903, 3.194], [-2.555, -0.903, 3.194], [-1.278, -1.807, 3.194], [-3.832, -1.807, 3.194], [-6.387, -5.42, 3.194], [-3.832, -5.42, 3.194], [-3.834, -2.708, 4.462], [-6.385, -6.32, 4.469], [-3.831, -6.321, 4.47], [-2.554, -7.222, 4.466], [-1.275, -2.712, 4.471], [-5.108, -3.613, 4.469], [-5.108, -7.224, 4.47], [-2.556, -3.61, 4.47], [-3.837, -1.814, 5.74], [-5.115, -0.901, 5.737], [-2.558, -0.904, 5.742], [-5.109, -4.521, 5.744], [-2.558, -4.519, 5.747], [-6.389, -5.425, 5.756], [-1.28, -1.812, 5.752], [-3.834, -5.426, 5.756], [-3.836, -2.717, 6.999], [-2.556, -7.223, 7.018], [-5.116, -7.226, 7.021], [-2.56, -3.618, 7.029], [-5.109, -3.622, 7.025], [-6.39, -6.318, 7.032], [-3.837, -6.331, 7.037], [-1.278, -2.725, 7.038], [-3.837, -1.79, 8.262], [-5.114, -0.915, 8.281], [-2.56, -0.914, 8.287], [-1.282, -1.81, 8.321], [-3.835, -5.44, 8.333], [-5.104, -4.537, 8.327], [-2.568, -4.537, 8.331], [-6.391, -5.411, 8.338], [-3.836, -2.693, 9.444], [-7.636, -7.209, 9.509], [-5.142, -7.207, 9.517], [-5.076, -3.554, 9.547], [-2.594, -3.546, 9.551], [-6.388, -6.344, 9.551], [-1.274, -2.718, 9.621], [-3.83, -6.425, 9.645], [-3.845, -2.336, 11.363], [-1.3, -0.843, 11.311], [-3.867, -5.124, 11.424], [-6.406, -6.77, 11.524], [-6.409, -3.751, 11.506], [-4.705, -6.651, 13.664], [-2.256, -2.259, 13.662], [-2.231, -5.21, 13.702], [-4.841, -0.924, 13.754], [-4.748, -3.776, 13.766], [-1.325, -0.911, 16.101], [-6.407, -6.652, 16.075], [-3.854, -5.269, 16.098], [-1.379, -3.769, 16.087], [-3.851, -2.31, 16.075], [-4.742, -0.887, 18.445], [-4.759, -6.666, 18.445], [-2.206, -5.227, 18.441], [-4.763, -3.771, 18.305], [-2.22, -2.343, 18.452]]}}], "notes_on_the_results": {"notes": ["the search could add or remove atoms at the chemical potentials given, as if from a reservoir, and the interface energy includes what that gained; had the two crystals been their only source, with pure elements left over, the same cells would give 1.67 J/m², or less if those elements reacted in turn"]}, "run_times": ["structure search with the learned potential PET-MAD (143 atoms): 622 s on 16 vCPUs (Intel Xeon).", "r²SCAN relaxation in our DFT code (143 atoms): 140 s on 16 vCPUs (AMD EPYC).", "r²SCAN single point in our DFT code (143 atoms): 512 s on 16 vCPUs (Intel Xeon)."]}